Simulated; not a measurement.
{"formula": "Zr2VIr3", "space_group": "P6_3/mmc", "property": "Mössbauer parameters", "of": {"nucleus": "193Ir"}, "method": {"name": "r²SCAN", "program": "dft", "known_error": "These runs use's own PAW data, which differ from the ground state's."}, "notes": ["Spin–orbit coupling is left out, which can move the gradients at and beside Ir. In our tests it moved some heavy elements' by next to nothing, and Bi's in Bi₂Se₃ by over half."], "values": {"sites": {"Ir": {"isomer_shift_mm_per_s": 1.38, "quadrupole_splitting_mm_per_s": -2.71, "Vzz_1e21_V_per_m2": -17.4, "asymmetry": 0.22, "Vzz_axis": "at right angles to c"}}}, "structure": {"cell": {"a": 5.359, "c": 7.981}, "sites": [["Zr", "4f", "1/3", "2/3", 0.0586], ["V", "2a", 0, 0, 0], ["Ir", "6h", 0.8312, 0.6624, 0.25]], "relaxed_in": "r²SCAN", "starting_structure": "a guess, made by putting other elements into another crystal's structure, and relaxing or resizing it with learned potentials"}, "ground_state": {"method": "r²SCAN", "program": "dft", "energy_above_hull_meV_per_atom": 0, "magnetic_order": "none"}, "notes_on_the_results": {"notes": ["The parameters are for atoms at rest. Velocities are for the γ ray of 73 keV. The splitting has the sign of eQVzz, for the ground level's tabulated quadrupole moment Q of +751 mb (Stone, IAEA, INDC(NDS)-0833, 2021).", "By Löwdin's projections in the DFT code, Ir's d orbitals hold 7.93 electrons, and dxy + dx²−y² − (dxz + dyz)/2 − dz² is +0.11, with z along the axis of Vzz. These counts move charge from anions to cations, so they compare only between sites with like neighbours, and to about 0.03 electron. A positive imbalance makes Vzz more positive, but uneven p orbitals, which aren't counted, often outweigh it.", "The isomer shift is against Ir metal, from the density at the nucleus by a straight line that is fitted to the measured shifts of 7 sites. So few sites make the known error itself unsure, and five of them are complex ions, which we calculated in salts of our own choice."]}, "run_times": {"this_property": ["r²SCAN single point with electric field gradients (12 atoms, 1,152 k-points): 53 s on 4 vCPUs (Intel Xeon).", "r²SCAN single point with electric field gradients on a coarser k-mesh as a check (12 atoms, 567 k-points): 25 s on 4 vCPUs (Intel Xeon).", "r²SCAN single point (12 atoms, 567 k-points): 45 s on 4 vCPUs (Intel Xeon).", "Together these used 8.2 vCPU-minutes."]}}